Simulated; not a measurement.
{"property": "hyperfine couplings of a paramagnetic defect, as ESR and ENDOR would see them", "host": "silicon", "formula": "Si", "defect": "Au on a site of Si next to Ga on a site of Si", "symbol": "Au_Si–Ga_Si", "charge": 1, "spin_S": "1/2", "method": "Every coupling is calculated by DFT, and not measured, in the plane-wave PAW program VASP 6.6.1 (a patched build), with the tensors as in Szász, Hornos, Marsman and Gali (Phys. Rev. B 88, 075202). Each is under its method's name: the screened hybrid HSE06; DD-PBE0, an unscreened hybrid with a share of 1/ε∞ = 0.089 of exact exchange (with ε∞ from HSE06 in our DFT code); the meta-GGA r²SCAN; or the GGA PBEsol. With less exact exchange a trapped carrier tends to spread further. The cell has 216 sites, on r²SCAN's lattice from our DFT code, with the Γ point alone, a cutoff of 400 eV and the PAW files Au, Ga_GW and Si_GW. The starting structure and the spin came from an earlier search over sites, shapes and spins, in r²SCAN and HSE06 in our DFT code. HSE06 relaxed it at that spin, aiming at forces under 0.05 eV/Å. Each method was then made self-consistent at that one structure and spin, from HSE06's orbitals. To show the one k-point's error, which is probably smaller in the hybrids, PBEsol was also run on a 2×2×2 Monkhorst–Pack mesh. The contact term includes VASP's perturbative term for the core's polarisation at Au, which VASP finds with a GGA's potential in every method. It leaves out the frozen core's polarisation at Ga and Si. No quadrupole coupling is given for Au and Ga, as the field gradient there depends too much on the PAW file or on spin–orbit coupling. The calculation is scalar-relativistic, with no spin–orbit coupling, and so has no g shift and no orbital term. It has no vibrations either. Nuclear spins, moments and abundances are from EasySpin's table, after Stone (IAEA INDC(NDS)-0658 and 0650).", "lab_check": "For transition-metal guests' own nuclei, the method missed its check against 28 measured couplings: HSE06's median error in a coupling's size was 39%, with 8 within 30%. DD-PBE0's was 39%, r²SCAN's 51% and PBEsol's 48%. Even the 16 d³ and d⁵ ions of V to Fe, which have little orbital moment, were all too small in size in HSE06, by 30 to 57%. The 5 d⁷ and d⁸ ions of Co, Ni and Cu, whose orbital term is left out, were all too large, by 15 to 216%. For nuclei other than transition-metal guests' own, the method passed its check against 73 measured couplings of 45 centres: HSE06's median error in a coupling's size was 7%, with 65 within 30%. DD-PBE0's was 7%, r²SCAN's 10% and PBEsol's 19%. HSE06's median error in 16 measured quadrupole couplings' sizes was 8%, and 58 of 71 centres had the point group of their source's model. Signs weren't checked, and many of the measured values were read from abstracts or from others' tables. Another 8 measured centres have no finished calculation.", "known_error": "In tests in HSE06 on a few centres, the largest coupling of the atom with the most spin changed by up to 7% in a cell twice as large (5 centres, in SiC, AlN, Si₃N₄ and HfO₂), by up to 3% with a higher cutoff and finer grids (9 centres), and by under 1% when relaxed further (10). In the first two of those tests, weaker couplings changed by up to 11% and 6%. All of those were at the Γ point. For five more centres in smaller cells of InGaZnO₄, In₂O₃ and ZnO, three of them at a mean-value point, the higher cutoff and finer grids changed none by over 4%. In narrower gaps the spin reaches further, and the errors are larger: for Se⁺ in Si, in PBEsol, 512 sites on a mesh changed the nearest Si's coupling by about 20%, and a weaker one by over a factor of two. Each PAW file was tested on a few small radicals or free ions, against all-electron X2C in PySCF in the same functional, with the coupling's operator by our own code. Each isotope below has VASP's error in a for the worst test with s-like spin, and for the worst with pure p or d spin, whose a comes from polarisation alone, where there was such a test. Those errors are percentages of the all-electron HSE06 value, and a positive one lies on the side away from zero. With p or d spin, much of r²SCAN's and PBEsol's difference from HSE06 in a is this error in the core's treatment, so b and the atoms' spins compare the functionals more fairly. The field gradients weren't tested in that way. Quadrupole couplings of B, Zn, Ga, Ge and In may be somewhat off. Searching 61 defects again, with three times the random moves, found a lower state at 7 of their 183 stable charges (4%).", "definitions": "Couplings are for H = S·A·I, with the state's whole spin S, and include the sign of the isotope's magnetic moment. The isotropic part a is the contact term. The axial part b is half of the dipolar principal value of largest size, so an axial tensor has a + 2b along its axis and a − b across it. At g = 2, 28.0 MHz splits a line by 1 mT. Vzz is the electric field gradient's principal value of largest size, and η is |Vxx − Vyy|/|Vzz|. In the methods other than HSE06, b and Vzz are from the principal values whose axes lie nearest to HSE06's. An atom's spin is the net spin, in electrons, of all the space that is nearer to it than to any other atom, so a vacancy's is shared among its neighbours. The parts by angular momentum are those within its PAW sphere, which misses much of a diffuse orbital and can take in some of a neighbour's. Places are in Å from the defect's middle. They and the axes are in the Cartesian frame of the primitive cell below. A small v is a vacancy.", "notes": ["In PBEsol on the mesh a level is partly filled, or a filled one lies above an empty one, so there the state isn't a gapped ground state at this spin.", "In like centres the energy changes little in HSE06 as the spin is shared otherwise among their atoms, so this one may share it otherwise, or show an average."], "structure_in_HSE06": {"in_words": "One Au lies on a 4-fold site of Si, with 3 Si at 2.42 to 2.44 Å and 1 Ga at 2.64 Å. One Ga lies on a 4-fold site of Si, with 3 Si at 2.39 to 2.40 Å and 1 Au at 2.64 Å. Those two atoms are 2.64 Å apart.", "atoms_as_element_x_y_z_spin": ["Au 0.78 0.78 0.73 0.16", "Ga -0.78 -0.78 -0.73 0.01", "Si -2.07 -2.07 0.80 0.03", "Si -2.06 0.78 -2.04 0.01", "Si 0.78 -2.05 -2.04 0.01", "Si 2.11 2.12 -0.78 0.22", "Si 2.04 -0.75 2.16 0.08", "Si -0.75 2.05 2.15 0.08"]}, "spin_on_all_atoms_by_element": {"HSE06": {"Au": 0.16, "Ga": 0.01, "Si": 0.83}, "DD-PBE0": {"Au": 0.14, "Ga": 0.01, "Si": 0.84}, "r²SCAN": {"Au": 0.15, "Ga": 0.01, "Si": 0.84}, "PBEsol": {"Au": 0.12, "Ga": 0.02, "Si": 0.86}, "PBEsol on the mesh": {"Au": 0.15, "Ga": 0.02, "Si": 0.84}}, "isotopes": {"¹⁹⁷Au": {"I": "3/2", "γ/2π_MHz/T": 0.741, "Q_barn": 0.547, "natural_abundance_percent": 100.0, "tests_on_radicals": {"with pure d spin": {"all_electron_a_in_HSE06_MHz": -179, "VASP's_error_percent": {"HSE06": -9, "PBEsol": 14}}, "with s-like spin": {"all_electron_a_in_HSE06_MHz": 2786, "VASP's_error_percent": {"HSE06": 5, "r²SCAN": 8, "PBEsol": 12}}, "VASP's_error_in_b_in_HSE06_percent": 25}}, "⁶⁹Ga": {"I": "3/2", "γ/2π_MHz/T": 10.248, "Q_barn": 0.171, "natural_abundance_percent": 60.108, "tests_on_radicals": {"with s-like spin": {"all_electron_a_in_HSE06_MHz": 1783, "VASP's_error_percent": {"HSE06": 1, "r²SCAN": -4, "PBEsol": 1}}, "with pure p spin": {"all_electron_a_in_HSE06_MHz": -310, "VASP's_error_percent": {"HSE06": 6, "r²SCAN": 39, "PBEsol": 2}}, "VASP's_error_in_b_in_HSE06_percent": 3}}, "²⁹Si": {"I": "1/2", "γ/2π_MHz/T": -8.465, "natural_abundance_percent": 4.6832, "tests_on_radicals": {"with s-like spin": {"all_electron_a_in_HSE06_MHz": -416, "VASP's_error_percent": {"HSE06": 1, "r²SCAN": -5, "PBEsol": 2}}, "with pure p spin": {"all_electron_a_in_HSE06_MHz": -145, "VASP's_error_percent": {"HSE06": 3, "r²SCAN": -15, "PBEsol": 8}}, "VASP's_error_in_b_in_HSE06_percent": -1}}}, "about_the_shells": "No symmetry was imposed on the runs. The approximate point group has those of the crystal's operations that keep the nearby atoms within 0.07 Å (0.2 Å in a flexible network, if its bonds match), and the main spins and their couplings within 15%, in HSE06 or on a mesh if one was run. Spins and tensors are averaged over it, since the supercell and its k-point often have less symmetry than the defect. Where they split like nuclei by more than that, the group found is too low. A shell is the nuclei of one element that lie about as far from the defect's middle and whose principal values match within about 5% of the largest, by symmetry or by chance. Its values are their mean, and its place, neighbours and axis are those of one of them. Only the defect's own atoms, those with the most spin and the most strongly coupled are given, and none that lies nearly as close to the defect's image in the next cell. The values are for one frozen structure, whose spin can be gathered on fewer atoms than ESR finds. A real centre that hops or tunnels between like distortions shows their average, and one on another of the host's sites may differ.", "approximate_point_group": "Cs", "shells": [{"nucleus": "¹⁹⁷Au", "count": 1, "role": "the defect's own", "place_Å": "0.78 0.78 0.73", "from_the_nearest_atom_with_the_most_spin_Å": 2.42, "neighbours": "3 Si at 2.42 to 2.44 Å and 1 Ga at 2.64 Å", "spin_on_each_atom": {"HSE06": 0.159, "DD-PBE0": 0.144, "r²SCAN": 0.149, "PBEsol": 0.125, "PBEsol on the mesh": 0.147}, "spin_in_its_sphere_in_HSE06": {"s": -0.004, "p": 0.083, "d": 0.027}, "isotropic_a_MHz": {"HSE06": -46.5, "DD-PBE0": -31.0, "r²SCAN": -46.7, "PBEsol": -14.0, "PBEsol on the mesh": -18.3}, "core's_part_of_a_in_HSE06_MHz": -2.64, "axial_b_MHz": {"HSE06": 17.1, "DD-PBE0": 14.9, "r²SCAN": 15.1, "PBEsol": 12.6, "PBEsol on the mesh": 9.76}, "principal_values_in_HSE06_MHz": [-66.6, -60.5, -12.3], "axis_of_b_in_HSE06": "-0.45 -0.45 0.77"}, {"nucleus": "⁶⁹Ga", "count": 1, "role": "the defect's own", "place_Å": "-0.78 -0.78 -0.73", "from_the_nearest_atom_with_the_most_spin_Å": 4.08, "neighbours": "3 Si at 2.39 to 2.40 Å and 1 Au at 2.64 Å", "spin_on_each_atom": {"HSE06": 0.012, "DD-PBE0": 0.015, "r²SCAN": 0.013, "PBEsol": 0.017, "PBEsol on the mesh": 0.018}, "spin_in_its_sphere_in_HSE06": {"s": -0.002, "p": 0.009, "d": 0.006}, "isotropic_a_MHz": {"HSE06": -29.3, "DD-PBE0": -24.5, "r²SCAN": -24.2, "PBEsol": -16.3, "PBEsol on the mesh": -15.6}, "axial_b_MHz": {"HSE06": 5.81, "DD-PBE0": 5.99, "r²SCAN": 5.76, "PBEsol": 6.13, "PBEsol on the mesh": 3.77}, "principal_values_in_HSE06_MHz": [-36.6, -33.5, -17.6], "axis_of_b_in_HSE06": "-0.46 -0.46 0.76"}, {"nucleus": "²⁹Si", "count": 1, "role": "the one with the most spin in HSE06", "place_Å": "2.11 2.12 -0.78", "neighbours": "3 Si at 2.34 to 2.36 Å and 1 Au at 2.42 Å", "spin_on_each_atom": {"HSE06": 0.224, "DD-PBE0": 0.193, "r²SCAN": 0.203, "PBEsol": 0.161, "PBEsol on the mesh": 0.145}, "spin_in_its_sphere_in_HSE06": {"s": 0.009, "p": 0.09, "d": 0.001}, "isotropic_a_MHz": {"HSE06": -66.3, "DD-PBE0": -53.6, "r²SCAN": -69.4, "PBEsol": -46.3, "PBEsol on the mesh": -45.9}, "axial_b_MHz": {"HSE06": -29.5, "DD-PBE0": -25.4, "r²SCAN": -26.4, "PBEsol": -20.9, "PBEsol on the mesh": -18.2}, "principal_values_in_HSE06_MHz": [-125, -37.3, -36.3], "axis_of_b_in_HSE06": "-0.55 -0.55 0.62"}, {"nucleus": "²⁹Si", "count": 2, "caution": "Some of these results are doubtful; see the notes after them.", "place_Å": "-0.75 2.05 2.15", "from_the_nearest_atom_with_the_most_spin_Å": 4.09, "neighbours": "3 Si at 2.33 to 2.37 Å and 1 Au at 2.44 Å", "spin_on_each_atom": {"HSE06": 0.077, "DD-PBE0": 0.068, "r²SCAN": 0.072, "PBEsol": 0.058, "PBEsol on the mesh": 0.085}, "spin_in_its_sphere_in_HSE06": {"s": 0.003, "p": 0.026, "d": 0.003}, "isotropic_a_MHz": {"HSE06": -16.1, "DD-PBE0": -14.3, "r²SCAN": -19.8, "PBEsol": -13.9, "PBEsol on the mesh": -30.0}, "axial_b_MHz": {"HSE06": -9.45, "DD-PBE0": -8.19, "r²SCAN": -8.74, "PBEsol": -6.72, "PBEsol on the mesh": -9.42}, "principal_values_in_HSE06_MHz": [-35.0, -7.35, -6.04], "axis_of_b_in_HSE06": "-0.59 0.37 0.72", "notes_on_the_results": {"caution": ["Between the one k-point and the mesh, PBEsol differs by over a third in this shell's largest hyperfine coupling, so every method is rough there."]}}, {"nucleus": "²⁹Si", "count": 1, "place_Å": "-2.07 -2.07 0.80", "from_the_nearest_atom_with_the_most_spin_Å": 6.12, "neighbours": "3 Si at 2.34 to 2.37 Å and 1 Ga at 2.39 Å", "spin_on_each_atom": {"HSE06": 0.032, "DD-PBE0": 0.033, "r²SCAN": 0.033, "PBEsol": 0.032, "PBEsol on the mesh": 0.026}, "spin_in_its_sphere_in_HSE06": {"s": 0.002, "p": 0.014}, "isotropic_a_MHz": {"HSE06": -14.1, "DD-PBE0": -12.8, "r²SCAN": -16.5, "PBEsol": -12.6, "PBEsol on the mesh": -12.6}, "axial_b_MHz": {"HSE06": -4.86, "DD-PBE0": -4.92, "r²SCAN": -4.88, "PBEsol": -4.8, "PBEsol on the mesh": -3.71}, "principal_values_in_HSE06_MHz": [-23.9, -9.26, -9.26], "axis_of_b_in_HSE06": "-0.55 -0.55 0.63"}, {"nucleus": "²⁹Si", "count": 2, "place_Å": "4.79 2.06 -3.40", "from_the_nearest_atom_with_the_most_spin_Å": 3.75, "neighbours": "4 Si at 2.35 to 2.36 Å", "spin_on_each_atom": {"HSE06": 0.03, "DD-PBE0": 0.029, "r²SCAN": 0.03, "PBEsol": 0.028, "PBEsol on the mesh": 0.024}, "spin_in_its_sphere_in_HSE06": {"s": 0.002, "p": 0.013, "d": 0.001}, "isotropic_a_MHz": {"HSE06": -14.3, "DD-PBE0": -13.1, "r²SCAN": -17.7, "PBEsol": -13.6, "PBEsol on the mesh": -16.1}, "axial_b_MHz": {"HSE06": -4.5, "DD-PBE0": -4.27, "r²SCAN": -4.37, "PBEsol": -3.93, "PBEsol on the mesh": -3.14}, "principal_values_in_HSE06_MHz": [-23.3, -10.0, -9.53], "axis_of_b_in_HSE06": "-0.60 -0.50 0.63"}, {"nucleus": "²⁹Si", "count": 2, "place_Å": "-2.08 0.65 3.47", "from_the_nearest_atom_with_the_most_spin_Å": 6.14, "neighbours": "4 Si at 2.33 to 2.36 Å", "spin_on_each_atom": {"HSE06": 0.029, "DD-PBE0": 0.028, "r²SCAN": 0.028, "PBEsol": 0.026, "PBEsol on the mesh": 0.024}, "spin_in_its_sphere_in_HSE06": {"s": 0.001, "p": 0.011, "d": 0.002}, "isotropic_a_MHz": {"HSE06": -8.22, "DD-PBE0": -7.48, "r²SCAN": -11.5, "PBEsol": -7.83, "PBEsol on the mesh": -8.81}, "axial_b_MHz": {"HSE06": -4.1, "DD-PBE0": -3.84, "r²SCAN": -3.89, "PBEsol": -3.49, "PBEsol on the mesh": -2.83}, "principal_values_in_HSE06_MHz": [-16.4, -4.53, -3.7], "axis_of_b_in_HSE06": "-0.63 -0.44 0.64"}, {"nucleus": "²⁹Si", "count": 1, "place_Å": "4.78 4.78 -0.67", "from_the_nearest_atom_with_the_most_spin_Å": 3.78, "neighbours": "4 Si at 2.36 Å", "spin_on_each_atom": {"HSE06": 0.021, "DD-PBE0": 0.02, "r²SCAN": 0.02, "PBEsol": 0.018, "PBEsol on the mesh": 0.016}, "spin_in_its_sphere_in_HSE06": {"s": 0.001, "p": 0.009, "d": 0.001}, "isotropic_a_MHz": {"HSE06": -9.52, "DD-PBE0": -8.41, "r²SCAN": -11.5, "PBEsol": -8.23, "PBEsol on the mesh": -10.0}, "axial_b_MHz": {"HSE06": -3.14, "DD-PBE0": -2.95, "r²SCAN": -3.02, "PBEsol": -2.72, "PBEsol on the mesh": -2.08}, "principal_values_in_HSE06_MHz": [-15.8, -6.48, -6.29], "axis_of_b_in_HSE06": "0.59 0.59 -0.56"}], "agreement_between_methods": {"about": "Each is against HSE06. The overlap is 1 − Σ|s − s′|/Σ(|s| + |s′|) over all atoms, and is 1 where their spins are the same. The counts and the mean are over the shells above that have a principal value of 5 MHz or more in HSE06, and the mean is of the changes' sizes, in the principal value whose axis lies nearest to that of HSE06's largest.", "DD-PBE0": {"overlap_of_the_atoms'_spins": 0.93, "shells_with_the_same_sign_of_a": "8 of 8", "same_strongest_shell": true, "mean_change_in_the_largest_principal_value_percent": 12}, "r²SCAN": {"overlap_of_the_atoms'_spins": 0.95, "shells_with_the_same_sign_of_a": "8 of 8", "same_strongest_shell": true, "mean_change_in_the_largest_principal_value_percent": 10}, "PBEsol": {"overlap_of_the_atoms'_spins": 0.85, "shells_with_the_same_sign_of_a": "8 of 8", "same_strongest_shell": true, "mean_change_in_the_largest_principal_value_percent": 23}}, "host_crystal": {"space_group": "Fd-3m", "primitive_cell_Å": ["0.0000 2.7221 -2.7221", "-2.7221 -2.7221 0.0000", "0.0000 2.7221 2.7221"], "supercell_matrix": [[-3, -6, -3], [-3, 0, 3], [-3, 0, -3]], "nearest_image_Å": 16.3}, "run_times": ["a rough start in PBEsol or PBEsol+U, an HSE06 relaxation, and the couplings in HSE06 and then in the three other methods, and in PBEsol on a mesh, in VASP (216 atoms): 8,301 s on 32 vCPUs (AMD EPYC)."]}